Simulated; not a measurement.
{"formula": "LuTaO4", "space_group": "P2/c", "property": "point defect", "of": {"defect": "Pr on Lu's site"}, "method": {"name": "HSE06 supercell at one k-point, with the atoms held where r²SCAN left them after a search in PBEsol, and corrected for its size, with the 4f electrons of Pr held in the core, as many as Pr³⁺ has", "program": "VASP 6.6.1, with our DFT code for the band gap and the permittivities, and pydefect 0.10.1 for the correction", "known_error": "This sort of defect wasn't checked systematically, but donors' levels deeper than 0.1 eV were 0.3 eV from measured ones on average, and anion vacancies' 0.5 eV; any level at which the 4f shell of Pr gains or loses an electron is missing, and so is any charge that needs one."}, "notes": ["Charges from +2 to −2 were calculated, in a supercell of 96 atoms whose images lie 10.9 Å apart. There, at one mean-value k-point, away from Γ, VASP relaxed 15 defect structures with PBEsol, and then, with r²SCAN, the best at each charge that the defect held. A relaxation stops, often at its first step in the second functional, once it is predicted to gain under 4 meV more in the first or 8 meV in the second, and that gain is counted. One that runs out of steps may have up to 50 meV left. The size correction (after Kumagai and Oba) uses a static permittivity of 14 to 26 by axis.", "An electron that might trap itself beside it wasn't sought.", "The remaining notes are on the crystal's structure and ground state.", "In a wide-gap oxide of Ti, V, Nb, Ta, Mo or W, the gap in r²SCAN is typically 0 to 15% below the measured edge of absorption, by our tests.", "With spin–orbit coupling a gap in r²SCAN is usually too narrow, so it needn't be nearer the real one than the gap without."], "caution": "Some of these results are doubtful; see the notes after them.", "values": {"stable_charges": null, "transition_levels": null}, "structure": {"cell": {"a": 5.054, "b": 5.426, "c": 5.232, "beta": 96.04}, "sites": [["Lu", "2e", 0, 0.231, 0.25], ["Ta", "2f", 0.5, 0.6968, 0.25], ["O", "4g", 0.2476, 0.0832, 0.595], ["O", "4g", 0.2669, 0.4328, -0.001]], "relaxed_in": "r²SCAN", "starting_structure": "a calculated one from the Materials Project"}, "ground_state": {"method": "r²SCAN", "program": "our DFT code", "energy_above_hull_meV_per_atom": 0, "magnetic_order": "none"}, "notes_on_the_results": {"notes": ["VASP then ran HSE06 on two of the defect's structures and on the perfect cell, with the atoms held. Those are the states that were stable in r²SCAN or might become so, and the hybrid hasn't tested any other charge. The valence-band top is the perfect cell's highest level, moved by r²SCAN's step from its k-point to the true top, and the gap of 5.8 eV is HSE06's by our DFT code. These values leave out spin–orbit coupling, which narrows the ground state's gap by 0.10 eV.", "Its levels in HSE06 aren't settled, since the study in r²SCAN, with self-interaction taken out, traps a hole on it, and the hybrid binds it less than that study does, and by under 0.6 eV if at all, on a structure from that study.", "Counting from the valence-band top, the study from r²SCAN's energies, in the same gap, has (+1/0) at 0.57 eV. That study's energy at a charge of +1 isn't plain r²SCAN's, whose self-interaction tends to spread a carrier. The trapped hole's energy is taken from its orbital, as calculated in the same structure without that carrier. Not all of that study's levels are settled.", "These further numbers aren't settled. By HSE06's own states, at +1 and 0, (+1/0) lies 0.29 eV above the valence-band top."]}, "run_times": {"this_property": ["Our DFT code, r²SCAN single point (12 atoms, 72 k-points): 11 s on 4 vCPUs (Intel Xeon).", "Our DFT code, HSE06 single point with band energies (12 atoms, 40 k-points, bands at 5 k-points): 46 s on 16 vCPUs (AMD EPYC).", "Our DFT code, r²SCAN single point with band energies (12 atoms, 126 k-points, bands at 4 k-points): 14 s on 4 vCPUs (Intel Xeon Platinum 8259CL).", "Our DFT code, r²SCAN DFPT Γ-point phonons, permittivity and Born charges with their ground state (12 atoms, 72 k-points, further k-points of its own for the field's response): 4 s on one H100 GPU.", "pydefect, finite-size charge corrections, 21 runs: 2 to 9 s each on 4 vCPUs, summing to 64 s.", "Its runs, timed or not, include those on the perfect crystal, and the semilocal search for the defect's structures."]}}